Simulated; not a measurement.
{"title": "On bare NiO(100), one Ni atom takes 2 Cl and then 1 PMe₃", "sort": "ligand addition", "process": "A model of a step in thermal atomic layer etching. Materials and reagents are varied systematically, so this pair needn't be a known or workable etch.", "surface": "bare NiO(100). The reacting atom is one of the top Ni atoms, chosen for its low coordination. It starts with 5 O as neighbours.", "notation": "Each energy is that of its equation's right side less the left, so it's negative where energy is released. What isn't in square brackets is a gas. PMe₃ is trimethylphosphine.", "series": [{"series": "On oxides, a metal atom takes 2 Cl and then 1 PMe₃", "what_changes": "the surface", "here": "bare NiO(100)"}, {"series": "On the (100) face of a rock-salt oxide, a metal atom takes 2 Cl and then 1 PMe₃", "what_changes": "the compound", "here": "NiO"}, {"series": "On bare NiO(100), one Ni atom takes 2 Cl and then 1 of a neutral base", "what_changes": "the ligand", "here": "PMe₃"}, {"series": "On bare NiO(100), one Ni atom takes 2 Cl and then one PMe₃ after another", "what_changes": "their number", "here": 1}], "method": {"slab": "The slab was cut from the crystal, at r²SCAN+rVV10's lattice, as a stoichiometric and nonpolar one whose ending the learned potential PET-MAD chose. Both its sides were relaxed in r²SCAN+rVV10 before its lowest atoms were held. Its ions start in high spin, in an antiferromagnetic order. The searches for lower electronic states keep that order, and no Hubbard U is used. For this record DFT relaxed all but the 64 held atoms of the slab's 160 (Ni₈₀O₈₀), in a periodic cell of 11.75 by 12.08 Å at 76° (1.38 nm²) that is 27.5 Å high.", "dft": "Plane-wave PAW DFT in our DFT code, with a cutoff of 570 eV (around which the plane waves fade out), the Γ point alone, Gaussian smearing of 0.02 eV and a dipole correction. Each gas is one molecule in a box, at the same cutoff. Structures were converged on r²SCAN+rVV10's own forces, to 0.03 eV/Å unless a doubt says otherwise, by our optimiser, in which a learned potential only chooses the next point. Each energy is then a single point with a search for lower electronic states, magnetic ones included. The values in HSE06-D3(BJ), rev-vdW-DF2, RPBE and ωB97M-V are such single points on r²SCAN+rVV10's structures, and not those methods' own minima or saddles. RPBE has no dispersion term, so can put a state that dispersion binds, as it does a large adsorbed molecule, far too high.", "search": "Each changed surface was searched with the potential PET-MAD-S 1.6, learned from r²SCAN without spin, with D3(BJ) added, in 480 to 960 relaxations from random starts, short hot dynamics, ligands placed anew, hops of anions and hops of protons. That potential was shown Mg in place of Ni, and Zn for the reacting atom, and in a second search Ni itself there, for low spin. The lowest forms were then annealed and ranked again by a second learned potential, for further starts. Only forms in which every ligand is whole and bonded to the reacting atom, and no other metal atom has moved by over 1.6 Å, were counted. Those counts include a deeper search, from new starts and with more moves of anions, for the surface with 2 Cl on its Ni atom and 2 H on its O atoms, the surface with 2 Cl and 1 PMe₃ on its Ni atom and 2 H on its O atoms and the surface without its Ni atom and with 2 H in its place. Some of its starts had the Cl and OH where other ligands' searches had put them. The vacancy was also searched without the limit on moves, which gained 0.1 eV at most. Molecules' shapes and spins were searched with the learned potential OrbMol-v2. DFT relaxed the lowest one or few of each, and its own lowest is given. A lower form may exist.", "crystal": "The bulk crystal is NiO in the space group Fm-3m, relaxed in r²SCAN+rVV10, with a 8×8×8 mesh of k-points. It starts as an antiferromagnet, and its largest moment in μB ends at 1.7 in HSE06-D3(BJ), 1.4 in RPBE, 1.3 in rev-vdW-DF2, 1.6 in r²SCAN+rVV10 and 1.7 in ωB97M-V."}, "known_errors": ["This sort of step hasn't been checked against measurements on surfaces.", "A search with twice the effort and another seed led DFT to a form of one of the changed surfaces over 0.1 eV lower in 11 of 46 repeated cases (by up to 1.33 eV). Those repeats were made without any deeper search. On halides, slabs with 1.5 to 2.1 times the atoms changed 12 cases' energies by 0.076 eV on average (2.1% of their mean size), and by at most 0.22. VASP, on the same structures and where it found the same total moments, changed 26 cases' energies by 0.035 eV on average (1.3% of their mean size), and by at most 0.18. A finer k-mesh changed 24 cases' energies by 0.007 eV on average (0.2% of their mean size), and by at most 0.08.", "With two or more ligands on the atom, one search alone can miss a far lower form. ", "Molecules and crystals passed our check of the changes between like cases, against measured or tabulated enthalpies, which include the vibrations that these energies lack. r²SCAN+rVV10's mean errors, with their shares of the enthalpies' mean size, were 0.17 eV (5%) for 19 sublimations of halides, 0.10 eV (9%) for 13 gaseous dimers and adducts, 0.31 eV (33%) for 9 gas reactions that each exchange two to four F for Cl (half of it from InF₃ alone) and 0.33 eV (35%) for 4 reactions that form gaseous acetylacetonates. In the first two groups its values mostly lie above the enthalpies. On r²SCAN+rVV10's structures the four shares were 4, 8, 50 and 52% in HSE06-D3(BJ); 11, 10, 39 and 46% in rev-vdW-DF2; 43, 42, 41 and 53% in RPBE; 4, 5, 35 and 24% in ωB97M-V.", "Energies are electronic ones, extrapolated to no smearing, with no zero-point, thermal or entropy terms and no spin–orbit coupling. They hold for this slab and coverage, and the slab's size wasn't varied for this case.", "These are differences between minima. No barrier was calculated, nor any decomposition of the ligands, and each gas is the one written molecule, though some would condense or form larger ones."], "doubts": ["Some of these results are doubtful; see the notes after them."], "values": [{"quantity": "energy to take up the last ligand", "definition": "[the surface with 2 Cl on its Ni atom and 2 H on its O atoms] + PMe₃ → [the surface with 2 Cl and 1 PMe₃ on its Ni atom and 2 H on its O atoms]", "eV": {"r²SCAN+rVV10": -1.7, "HSE06-D3(BJ)": -1.58, "rev-vdW-DF2": -1.66, "RPBE": -0.52, "ωB97M-V": -1.47}, "agreement": "The 4 methods with dispersion agree on the sign, and span 0.23 eV, or 14% of r²SCAN+rVV10's value. RPBE, without dispersion, has the same sign as r²SCAN+rVV10."}, {"quantity": "energy for the atom to leave with its ligands", "definition": "[the surface with 2 Cl and 1 PMe₃ on its Ni atom and 2 H on its O atoms] → [the surface without its Ni atom and with 2 H in its place] + NiCl₂(PMe₃)", "eV": {"r²SCAN+rVV10": 3.17, "HSE06-D3(BJ)": 3.44, "rev-vdW-DF2": 2.21, "RPBE": 0.49, "ωB97M-V": 3.24}, "agreement": "The 4 methods with dispersion agree on the sign, and span 1.23 eV, or 39% of r²SCAN+rVV10's value. RPBE, without dispersion, has the same sign as r²SCAN+rVV10."}, {"quantity": "energy of the whole removal from this site", "definition": "[the starting surface] + 2 HCl + PMe₃ → [the surface without its Ni atom and with 2 H in its place] + NiCl₂(PMe₃)", "eV": {"r²SCAN+rVV10": -1.04, "HSE06-D3(BJ)": -0.68, "rev-vdW-DF2": -1.76, "RPBE": -1.45, "ωB97M-V": -0.48}, "agreement": "The 4 methods with dispersion agree on the sign, and span 1.28 eV, or 123% of r²SCAN+rVV10's value. RPBE, without dispersion, has the same sign as r²SCAN+rVV10."}, {"quantity": "energy of the whole removal from the bulk crystal", "definition": "[one Ni atom's share of the bulk crystal] + 2 HCl + PMe₃ → NiCl₂(PMe₃) + H₂O", "eV": {"r²SCAN+rVV10": -0.62, "HSE06-D3(BJ)": -0.48, "rev-vdW-DF2": -1.43, "RPBE": -1.75, "ωB97M-V": -0.23}, "agreement": "The 4 methods with dispersion agree on the sign, and span 1.20 eV, or 194% of r²SCAN+rVV10's value. RPBE, without dispersion, has the same sign as r²SCAN+rVV10."}], "notes": ["For NiCl₂(PMe₃), a form whose total moment is 2 μB larger lies only 0.02 eV higher in r²SCAN+rVV10. The other methods didn't calculate it.", "HSE06-D3(BJ)'s values are less sure, since the program warned of the starting surface, the surface with 2 Cl on its Ni atom and 2 H on its O atoms, the surface with 2 Cl and 1 PMe₃ on its Ni atom and 2 H on its O atoms and the surface without its Ni atom and with 2 H in its place (dispersion reference change).", "D3's coefficients for Ni switch near these structures, by a step of about 0.08 eV for each such atom, so HSE06-D3(BJ)'s values, and any that build on them, are less sure."], "states": {"about": "All of these are r²SCAN+rVV10's, unless a key names another method. An atom's number is its place in the cell, and a bonded neighbour is any atom within about 1.3 times the sum of the covalent radii. Atoms' moments are Hirshfeld's. A slab's gap and edges are those of the whole thin slab at its k-points, surface states and underside included, so they aren't the material's own. Where a molecule has no bound empty level, its LUMO is a state of its box. The dipole is the whole cell's, and is positive where its positive end is on top. Numbers differ from state to state. Positions are those of the reacting atom, its ligands and their bonded neighbours, or of the atoms around a vacancy, with the vacuum along +z.", "each": [{"state": "the starting surface", "formula": "Ni₈₀O₈₀", "bonded_neighbours_Å": {"Ni76": "O123 2.05, O131 2.07, O142 2.07, O139 2.08, O138 2.08"}, "bonds_that_tie_it_to_the_surface_Å": {"Ni76": [2.05, 2.07, 2.07, 2.08, 2.08]}, "bader_charges_e": {"Ni76": 1.24}, "moments_muB": {"cell": 0.0, "Ni76": -1.6, "sizes on the other Ni": "1.55 to 1.60"}, "gap_eV": {"r²SCAN+rVV10": 1.92, "HSE06-D3(BJ)": 3.71}, "band_edges_from_the_vacuum_eV": {"r²SCAN+rVV10": {"highest_filled": -4.81, "lowest_empty": -2.89}, "HSE06-D3(BJ)": {"highest_filled": -5.58, "lowest_empty": -1.87}}, "dipole_e_Å": 0.0, "positions_Å": "Ni76 4.41 7.27 14.25; O123 4.41 7.30 12.20; O131 2.94 5.81 14.26; O138 2.94 8.74 14.26; O139 5.88 8.74 14.26; O142 5.88 5.81 14.26"}, {"state": "the surface with 2 Cl on its Ni atom and 2 H on its O atoms", "formula": "Ni₈₀H₂O₈₀Cl₂", "other_starts_relaxed_by_dft_lie_higher_by_eV": [0.22, 0.57], "bonded_neighbours_Å": {"Ni76": "O131 1.99, O138 1.99, Cl161 2.26, Cl163 2.27", "H162": "O142 0.98", "H164": "O139 0.98"}, "bonds_that_tie_it_to_the_surface_Å": {"Ni76": [1.99, 1.99]}, "ligands'_bonds_to_metal_atoms_Å": ["Cl: Cl161–Ni76 2.26", "Cl: Cl163–Ni66 2.34, Cl163–Ni76 2.27"], "rise_from_its_starting_place_Å": 1.17, "bader_charges_e": {"Ni76": 1.13, "Cl161": -0.67, "Cl163": -0.6, "sum over the ligands": -1.27}, "moments_muB": {"cell": 0.0, "Ni76": -1.6, "Cl163": -0.16, "sizes on the other Ni": "1.55 to 1.61"}, "gap_eV": {"r²SCAN+rVV10": 1.55, "HSE06-D3(BJ)": 3.58}, "dipole_e_Å": -0.59}, {"state": "the surface with 2 Cl and 1 PMe₃ on its Ni atom and 2 H on its O atoms", "formula": "Ni₈₀PC₃H₁₁O₈₀Cl₂", "other_starts_relaxed_by_dft_lie_higher_by_eV": [0.13, 0.13, 0.19, 0.19, 0.42, 0.42, 0.58], "bonded_neighbours_Å": {"Ni76": "O131 2.04, O138 2.06, P163 2.30, Cl176 2.45, Cl161 2.47", "H162": "O139 0.98", "H177": "O142 0.98"}, "bonds_that_tie_it_to_the_surface_Å": {"Ni76": [2.04, 2.06]}, "ligands'_bonds_to_metal_atoms_Å": ["Cl: Cl161–Ni71 2.51, Cl161–Ni76 2.47", "PMe₃: P163–Ni76 2.30", "Cl: Cl176–Ni54 2.50, Cl176–Ni76 2.45"], "rise_from_its_starting_place_Å": 1.35, "bader_charges_e": {"Ni76": 0.99, "Cl161": -0.67, "P163": 1.79, "Cl176": -0.66, "sum over the ligands": -1.06}, "moments_muB": {"cell": 0.0, "Ni76": -1.51, "sizes on the other Ni": "1.54 to 1.61"}, "gap_eV": {"r²SCAN+rVV10": 1.39, "HSE06-D3(BJ)": 3.25}, "band_edges_from_the_vacuum_eV": {"r²SCAN+rVV10": {"highest_filled": -4.62, "lowest_empty": -3.23}, "HSE06-D3(BJ)": {"highest_filled": -5.46, "lowest_empty": -2.2}}, "dipole_e_Å": 0.15, "positions_Å": "Ni54 4.34 4.35 14.35; Ni71 4.34 10.21 14.36; Ni76 3.38 7.27 15.60; O131 2.83 5.82 14.27; O138 2.82 8.75 14.28; O139 6.15 8.77 14.31; O142 6.15 5.80 14.31; Cl161 4.47 9.21 16.65; H162 5.70 8.62 15.17; P163 1.82 7.29 17.29; C164 2.66 7.27 18.90; C165 0.76 8.77 17.40; C166 0.69 5.88 17.41; H167 1.92 7.31 19.70; H168 3.33 8.13 18.97; H169 3.26 6.37 18.98; H170 0.11 8.82 16.52; H171 0.16 8.75 18.31; H172 1.41 9.65 17.41; H173 0.08 5.94 18.32; H174 1.29 4.96 17.45; H175 0.05 5.84 16.53; Cl176 4.45 5.33 16.65; H177 5.70 5.94 15.17"}, {"state": "PMe₃", "formula": "PC₃H₉", "bader_charges_e": {"P1": 1.6}}, {"state": "the surface without its Ni atom and with 2 H in its place", "formula": "Ni₇₉H₂O₈₀", "other_starts_relaxed_by_dft_lie_higher_by_eV": [0.19], "bonded_neighbours_Å": {"H160": "O138 0.97", "H161": "O130 0.97", "O130": "H161 0.97, Ni52 2.09, Ni53 2.14, Ni66 2.16, Ni54 2.16", "O138": "H160 0.97, Ni73 2.09, Ni72 2.13, Ni71 2.15, Ni77 2.18", "O122": "Ni45 1.98, Ni52 2.02, Ni73 2.02, Ni70 2.05, Ni76 2.05", "O141": "Ni59 1.97, Ni77 2.04, Ni70 2.04, Ni54 2.04", "O137": "Ni78 1.96, Ni71 2.04, Ni76 2.04, Ni66 2.04"}, "moments_muB": {"cell": 2.0, "sizes on the other Ni": "1.54 to 1.61"}, "gap_eV": {"r²SCAN+rVV10": 1.74, "HSE06-D3(BJ)": 3.6}, "dipole_e_Å": 0.1, "positions_Å": "O122 4.41 7.29 12.10; O130 2.94 5.82 14.30; O137 2.82 8.86 14.29; O138 5.87 8.75 14.29; O141 5.99 5.70 14.28; H160 5.27 8.11 14.70; H161 3.56 6.43 14.72"}, {"state": "NiCl₂(PMe₃)", "formula": "NiPC₃H₉Cl₂", "other_starts_relaxed_by_dft_lie_higher_by_eV": [0.02], "bonded_neighbours_Å": {"Ni1": "P4 2.05, Cl3 2.07, Cl2 2.08"}, "bader_charges_e": {"Ni1": 0.57, "Cl2": -0.58, "Cl3": -0.57, "P4": 2.06}, "homo_lumo_gap_eV": {"r²SCAN+rVV10": 1.51, "HSE06-D3(BJ)": 3.56}, "positions_Å": "Ni1 7.95 7.84 8.22; Cl2 7.84 8.88 6.42; Cl3 7.93 6.36 9.67; P4 8.43 9.49 9.34; C5 8.67 9.21 11.11; C6 9.96 10.29 8.79; C7 7.16 10.78 9.25; H8 8.91 10.16 11.60; H9 9.47 8.49 11.26; H10 7.76 8.80 11.54; H11 10.17 11.16 9.41; H12 9.85 10.58 7.75; H13 10.78 9.58 8.86; H14 7.03 11.08 8.21; H15 6.21 10.38 9.61; H16 7.45 11.64 9.86"}, {"state": "HCl", "formula": "HCl", "bonded_neighbours_Å": {"H1": "Cl2 1.28"}, "bader_charges_e": {"H1": 0.29, "Cl2": -0.29}}, {"state": "H₂O", "formula": "H₂O", "bonded_neighbours_Å": {"H1": "O2 0.96"}, "bader_charges_e": {"H1": 0.57, "O2": -1.14}}]}, "notes_on_the_results": {"doubts": ["The single point of NiCl₂(PMe₃) has a force of 0.18 eV/Å, where the run that made its structure had 0.01."]}, "run_times": ["r²SCAN+rVV10 relaxation in our DFT code, with the learned potential PET-MAD choosing the steps, 16 runs (160 to 177 atoms): 328 to 3,384 s each on 16 vCPUs (AMD EPYC, Intel Xeon).", "r²SCAN+rVV10 single point in our DFT code, with a search for lower electronic states, 16 runs (160 to 177 atoms): 174 to 1,486 s each on 16 vCPUs (AMD EPYC, AMD EPYC 9755, Intel Xeon, Intel Xeon 6975P-C).", "search for low forms with the learned potential PET-MAD and D3(BJ), 22 runs (161 to 188 atoms): 1,103 to 4,625 s each on 16 vCPUs (AMD EPYC, Intel Xeon).", "search for low forms with the learned potential PET-MAD and D3(BJ) (160 atoms): 2,071 s on 32 vCPUs (AMD EPYC).", "rev-vdW-DF2 single point in our DFT code, with a search for lower electronic states, 5 runs (160 to 177 atoms): 80 to 244 s each on 16 vCPUs (AMD EPYC, Intel Xeon).", "RPBE single point in our DFT code, with a search for lower electronic states, 5 runs (160 to 177 atoms): 66 to 204 s each on 16 vCPUs (AMD EPYC, AMD EPYC 9755).", "HSE06-D3(BJ) single point in our DFT code, with a search for lower electronic states, 2 runs (160 to 161 atoms): 31 to 34 s each on one H200.", "ωB97M-V single point in our DFT code, with a search for lower electronic states, 2 runs (160 to 161 atoms): 80 to 82 s each on one H200.", "anneals by molecular dynamics, and relaxations with a learned potential, and not DFT, 4 runs (161 to 177 atoms): 121 to 146 s each on one shared H100.", "HSE06-D3(BJ) single point in our DFT code, with a search for lower electronic states, 3 runs (161 to 177 atoms): 36 to 48 s each on one H100.", "ωB97M-V single point in our DFT code, with a search for lower electronic states, 3 runs (161 to 177 atoms): 92 to 116 s each on one H100.", "search for a molecule's low forms with the learned potential OrbMol-v2, 4 runs (2 to 16 atoms): 8 to 85 s each on 8 vCPUs (AMD EPYC).", "r²SCAN+rVV10 relaxation of a molecule in our DFT code, with the learned potential OrbMol-v2 choosing the steps, 5 runs (2 to 16 atoms): 13 to 159 s each on 16 vCPUs (AMD EPYC).", "r²SCAN+rVV10 single point of a molecule in our DFT code, with a search for lower electronic states, 3 runs (2 to 13 atoms): 32 to 38 s each on 8 vCPUs (AMD EPYC).", "rev-vdW-DF2 single point of a molecule in our DFT code, with a search for lower electronic states, 4 runs (2 to 16 atoms): 18 to 60 s each on 8 vCPUs (AMD EPYC).", "RPBE single point of a molecule in our DFT code, with a search for lower electronic states, 4 runs (2 to 16 atoms): 9 to 50 s each on 8 vCPUs (AMD EPYC).", "HSE06-D3(BJ) single point of a molecule in our DFT code, with a search for lower electronic states, 3 runs (2 to 13 atoms): 17 to 32 s each on 8 vCPUs (AMD EPYC).", "ωB97M-V single point of a molecule in our DFT code, with a search for lower electronic states, 3 runs (2 to 13 atoms): 60 to 83 s each on 8 vCPUs (AMD EPYC).", "r²SCAN+rVV10 single point of a molecule in our DFT code, with a search for lower electronic states, 2 runs (16 atoms): 94 to 137 s each on 16 vCPUs (AMD EPYC).", "a run of our DFT code that needed more memory (16 atoms): 128 s on 8 vCPUs (AMD EPYC).", "HSE06-D3(BJ) single point of a molecule in our DFT code, with a search for lower electronic states (16 atoms): 22 s on one H100.", "ωB97M-V single point of a molecule in our DFT code, with a search for lower electronic states (16 atoms): 74 s on one H100.", "r²SCAN+rVV10 single point of the bulk crystal in our DFT code, with a search for lower electronic states (4 atoms): 8 s on 16 vCPUs (AMD EPYC).", "rev-vdW-DF2 single point of the bulk crystal in our DFT code, with a search for lower electronic states (4 atoms): 5 s on 16 vCPUs (AMD EPYC).", "RPBE single point of the bulk crystal in our DFT code, with a search for lower electronic states (4 atoms): 6 s on 16 vCPUs (AMD EPYC).", "HSE06-D3(BJ) single point of the bulk crystal in our DFT code, with a search for lower electronic states (4 atoms): 15 s on one H100.", "ωB97M-V single point of the bulk crystal in our DFT code, with a search for lower electronic states (4 atoms): 19 s on one H100."]}